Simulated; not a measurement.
{"formula": "Ag2Au", "space_group": "I4/mmm", "property": "Bader charges", "method": {"name": "r²SCAN, with Bader's analysis of the density", "program": "our DFT code", "known_error": "In our tests on over 100 crystals, our DFT code's and VASP's mean charges of an element differed by 0.01 e in the median, and by about 0.3 e at most, in perchlorates, where our DFT code's match a calculation with all the electrons."}, "notes": ["A Bader charge is not an oxidation state: in a salt it's usually smaller, and in an alloy it also counts how the atoms share the space.", "Our own script averages the atoms' charges, and gives any maximum of the density on a bond between two like atoms of a non-metal or metalloid to those atoms.", "Electrons between the atoms, as in an electride, count as an atom's unless the density has a maximum there.", "The values leave out spin–orbit coupling."], "structure": {"cell": {"a": 2.894, "c": 12.417}, "sites": [["Ag", "4e", 0, 0, 0.3327], ["Au", "2a", 0, 0, 0]], "relaxed_in": "r²SCAN", "starting_structure": "a calculated one from the Alexandria database"}, "values": {"mean_charges_e": {"Ag": 0.11, "Au": -0.23}, "mean_basin_volumes_Å3": {"Ag": 16.5, "Au": 19.0}}, "ground_state": {"method": "r²SCAN", "program": "our DFT code", "energy_above_hull_meV_per_atom": 12, "magnetic_order": "none"}, "notes_on_the_results": {"notes": ["The remaining notes are on the crystal's structure and ground state.", "Another structure of this formula, one from Alexandria in space group Immm, lies 11 meV per atom below the crystal."]}, "run_times": {"this_property": ["Our DFT code, r²SCAN single point with Bader charges (3 atoms, 4,096 k-points): 24 s on 4 vCPUs (Intel Xeon)."]}}